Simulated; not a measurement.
{"formula": "Cr5Al8", "space_group": "R3m", "property": "magnetic ordering temperature, exchange couplings and magnons", "method": {"name": "r²SCAN linear response, with a classical Monte Carlo", "program": "The DFT code and UppASD 6.0.2"}, "notes": ["The spins are turned slightly, with all the electrons free to relax, and the energy is mapped on E = −Σ J e·e over pairs of unit vectors, so a positive J favours parallel spins.", "The Curie–Weiss temperature is much rougher than an ordering temperature, and can have the wrong sign where couplings compete.", "A coupling's neighbours are the number of such pairs that an atom of its first site has, on average.", "An element's sites are numbered as they come in the structure.", "The remaining notes are on the crystal's structure and ground state.", "r²SCAN puts the magnetic metals Cr, Fe and Co too low in energy beside many of their compounds, so one that has been made can seem unstable, most of all where that element is among its competing phases.", "r²SCAN can give a metal moments that are too large, or that the real one lacks, and can choose the wrong order.", "r²SCAN's large moments on Cr made several metals' volumes over 5% too large in our tests."], "caution": "Some of these results are doubtful; see the notes after them.", "structure": {"cell": {"a": 13, "c": 7.945}, "sites": [["Cr", "3a", 0, 0, 0], ["Cr", "9b", 0.074, 0.926, 0.7441], ["Cr", "9b", 0.1172, 0.8828, 0.0646], ["Cr", "9b", 0.2186, 0.7814, 0.5845], ["Al", "3a", 0, 0, 0.4977], ["Al", "9b", 0.1169, 0.8831, 0.4292], ["Al", "9b", 0.2157, 0.7843, 0.244], ["Al", "9b", 0.2527, 0.7473, 0.9033], ["Al", "18c", 0.0074, 0.3786, 0.4702]], "relaxed_in": "r²SCAN", "starting_structure": "a measured one from the Crystallography Open Database"}, "values": {"curie_temperature_K": 804, "mean_field_temperature_K": 1470, "curie_weiss_temperature_K": -1520, "model_keeps_the_order": true, "magnon_bandwidth_meV": 382, "spin_wave_stiffness_meV_Å2": 2820, "exchange_stiffness_pJ_per_m": 11, "mean_spins_with_what_they_induce_μB": {"Cr1": 3.15, "Cr2": 2.84, "Cr3": 2.85, "Cr4": 2.27}, "chief_couplings": [{"pair": "Cr1–Cr2", "distance_Å": 2.63, "neighbours": 3, "spins": "parallel", "J_meV": -17.2}, {"pair": "Cr2–Cr4", "distance_Å": 2.65, "neighbours": 2, "spins": "opposed", "J_meV": -83.0}, {"pair": "Cr2–Cr4", "distance_Å": 3.49, "neighbours": 1, "spins": "opposed", "J_meV": -34.1}, {"pair": "Cr1–Cr4", "distance_Å": 2.66, "neighbours": 3, "spins": "opposed", "J_meV": -84.6}, {"pair": "Cr1–Cr3", "distance_Å": 2.69, "neighbours": 3, "spins": "opposed", "J_meV": -118.3}, {"pair": "Cr2–Cr3", "distance_Å": 2.73, "neighbours": 1, "spins": "opposed", "J_meV": -88.6}, {"pair": "Cr3–Cr4", "distance_Å": 2.86, "neighbours": 2, "spins": "parallel", "J_meV": 31.3}, {"pair": "Cr3–Cr4", "distance_Å": 4.45, "neighbours": 1, "spins": "parallel", "J_meV": 45.3}]}, "ground_state": {"method": "r²SCAN", "program": "dft", "energy_above_hull_meV_per_atom": 165, "magnetic_order": "ferrimagnetic"}, "notes_on_the_results": {"notes": ["In this calculation it is a metal.", "All of one atom's couplings add up to: Cr1 +594, Cr2 +382, Cr3 +343, Cr4 +290 meV. In such a sum each counts as positive where it favours this order. The model fades them out between 12 and 24 Å, and each sum is of the faded ones, though the chief couplings are given whole. In the model, parallel spins lie 378 meV per spin above this order, with the structure held.", "In the model this order is stable against every small turn, so no spiral, canting or other order lies lower.", "Couplings that oppose this order cancel 37% of those that favour it. The Monte Carlo's figure is sensitive to errors in that share. In a ferrimagnet the Curie–Weiss temperature describes only the susceptibility far above the transition, and says little about the transition itself.", "The magnons are from linear spin-wave theory without anisotropy. Their stiffness is the geometric mean of three principal values that run from 2200 to 3200 meV Å². The higher magnons would be broadened by the electrons' spin flips.", "The response is on a k-mesh of 256 points, with a smearing of 0.1 eV.", "A metal's distant couplings converge slowly. In our test on 142 metals of up to 16 atoms, by the force theorem, a k-mesh 1.5 times as fine, with the couplings faded out by 36 Å, changed the mean-field temperature by a median 1%. It changed those stiffnesses and magnon speeds that we would give as values by a median 3%, and one in ten by over 14%, and it reversed the order's stability against small turns in 9 of the metals."]}, "run_times": {"this_property": ["r²SCAN single point (26 atoms, 54 k-points, spin-polarised, light settings): 33 s on 16 vCPUs (AMD EPYC).", "r²SCAN single point with exchange couplings (26 atoms, 256 k-points, spin-polarised): 11 min on 16 vCPUs (Intel Xeon).", "UppASD, classical Heisenberg Monte Carlo temperature scan with the model's ground state and spin waves (10 spins and 7,473 couplings per cell, supercells of some thousands of spins): 5.7 min on 4 vCPUs (Intel Xeon).", "Together these used 3.5 vCPU-hours."]}}